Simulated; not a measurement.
{"series": "Monolayers of α-In₂Se₃'s type, with Se–Al–Se–Al–X from the bottom", "what_changes": "the element X", "about": "These values are gathered from the members' own records, and the series may have further members that aren't given here. A pair of members is compared in the methods that have both. The methods disagree on it if two put it in opposite orders, each by more than any stated margin, and it's otherwise too close to tell if one is within that margin. Signs are counted likewise. A percentage is null where the mean size is within the margin. Agreement between methods doesn't show that they're right.", "quantities": [{"quantity": "the size of the polarisation, in pC/m", "methods_and_checks": ["Plane-wave PAW DFT in VASP, for free-standing layers with static nuclei, each in its method's own structure. Any values in HSE06 or the RPA are instead single points on the r²SCAN+rVV10 structures. Each layer's type of structure is assumed, and it may never have been made in that form. The cell is hexagonal, with 5 atoms. In the polar form the planes are stacked as AbBcA from the bottom, so that the lower metal is fourfold and the upper one sixfold, and reversal swaps those. The polar shift is the middle anion's height over the metals' mean. A metal counts as sixfold if its second distance to that anion is under 1.38 times its first, unless both metals' are over 1.3 times and they have slid over 0.3 of the lattice constant from the stacking AbCaB. The barrier is the top of the path over the polar form, with that form's lattice held. Polarisations, energies and gaps weren't checked against measurements. r²SCAN+rVV10's polar displacements are 21% off those measured in bulk crystals."], "members": [{"member": "Al₂Se₂Te (Se–Al–Se–Al–Te from the bottom)", "note": "Its two polarities differ, and r²SCAN+rVV10's barrier back is 163 meV. In r²SCAN+rVV10, r²SCAN, PBEsol and LDA its energies are single points with 18×18 k-points, which is finer than in most cases. In PBEsol with spin–orbit coupling a gap is under 0.15 eV, or closed. So small a gap is rough, since the k-mesh and the smearing can move it by a few hundredths of an eV or more. Its own record lists a doubt.", "r²SCAN+rVV10": 13.98, "r²SCAN": 13.76, "PBEsol": 12.62, "LDA": 12.89, "HSE06": 14.03}, {"member": "Al₂Se₃", "note": "In PBEsol and LDA another form lies lower.", "r²SCAN+rVV10": 17.25, "r²SCAN": 17.14, "PBEsol": 15.82, "LDA": 16.05, "HSE06": 17.31}], "agreement": {"margin": 0.1, "all methods": {"on_each_member's_sign": {"agree": 2, "disagree": 0}, "on_each_pair's_order": {"agree": 1, "disagree": 0}}, "r²SCAN against r²SCAN+rVV10": {"on_each_member's_sign": {"agree": 2, "disagree": 0}, "on_each_pair's_order": {"agree": 1, "disagree": 0}, "mean_difference": -0.165, "mean_absolute_difference_as_percent_of_the_mean_size": 1.1, "mean_absolute_difference_in_changes_between_members_as_percent_of_their_mean_size": 3.4}, "PBEsol against r²SCAN+rVV10": {"on_each_member's_sign": {"agree": 2, "disagree": 0}, "on_each_pair's_order": {"agree": 1, "disagree": 0}, "mean_difference": -1.4, "mean_absolute_difference_as_percent_of_the_mean_size": 8.9, "mean_absolute_difference_in_changes_between_members_as_percent_of_their_mean_size": 2.1}, "LDA against r²SCAN+rVV10": {"on_each_member's_sign": {"agree": 2, "disagree": 0}, "on_each_pair's_order": {"agree": 1, "disagree": 0}, "mean_difference": -1.14, "mean_absolute_difference_as_percent_of_the_mean_size": 7.3, "mean_absolute_difference_in_changes_between_members_as_percent_of_their_mean_size": 3.4}, "HSE06 against r²SCAN+rVV10": {"on_each_member's_sign": {"agree": 2, "disagree": 0}, "on_each_pair's_order": {"agree": 1, "disagree": 0}, "mean_difference": 0.055, "mean_absolute_difference_as_percent_of_the_mean_size": 0.4, "mean_absolute_difference_in_changes_between_members_as_percent_of_their_mean_size": 0.3}}}, {"quantity": "the barrier to uniform reversal with the lattice held, in meV per cell", "methods_and_checks": ["Plane-wave PAW DFT in VASP, for free-standing layers with static nuclei, each in its method's own structure. Any values in HSE06 or the RPA are instead single points on the r²SCAN+rVV10 structures. Each layer's type of structure is assumed, and it may never have been made in that form. The cell is hexagonal, with 5 atoms. In the polar form the planes are stacked as AbBcA from the bottom, so that the lower metal is fourfold and the upper one sixfold, and reversal swaps those. The polar shift is the middle anion's height over the metals' mean. A metal counts as sixfold if its second distance to that anion is under 1.38 times its first, unless both metals' are over 1.3 times and they have slid over 0.3 of the lattice constant from the stacking AbCaB. The barrier is the top of the path over the polar form, with that form's lattice held. Polarisations, energies and gaps weren't checked against measurements. r²SCAN+rVV10's polar displacements are 21% off those measured in bulk crystals."], "members": [{"member": "Al₂Se₂Te (Se–Al–Se–Al–Te from the bottom)", "note": "Its two polarities differ, and r²SCAN+rVV10's barrier back is 163 meV. In r²SCAN+rVV10, r²SCAN, PBEsol and LDA its energies are single points with 18×18 k-points, which is finer than in most cases. In PBEsol with spin–orbit coupling a gap is under 0.15 eV, or closed. So small a gap is rough, since the k-mesh and the smearing can move it by a few hundredths of an eV or more. Its own record lists a doubt.", "r²SCAN+rVV10": 247.84, "r²SCAN": 236.03, "PBEsol": 162.04, "LDA": 162.66, "HSE06": 243.6}, {"member": "Al₂Se₃", "note": "In PBEsol and LDA another form lies lower.", "r²SCAN+rVV10": 144.93, "r²SCAN": 173.68, "PBEsol": 67.32, "LDA": 66.63, "HSE06": 139.08}], "agreement": {"margin": 0.5, "all methods": {"on_each_member's_sign": {"agree": 2, "disagree": 0}, "on_each_pair's_order": {"agree": 1, "disagree": 0}}, "r²SCAN against r²SCAN+rVV10": {"on_each_member's_sign": {"agree": 2, "disagree": 0}, "on_each_pair's_order": {"agree": 1, "disagree": 0}, "mean_difference": 8.47, "mean_absolute_difference_as_percent_of_the_mean_size": 10.3, "mean_absolute_difference_in_changes_between_members_as_percent_of_their_mean_size": 39.4}, "PBEsol against r²SCAN+rVV10": {"on_each_member's_sign": {"agree": 2, "disagree": 0}, "on_each_pair's_order": {"agree": 1, "disagree": 0}, "mean_difference": -81.7, "mean_absolute_difference_as_percent_of_the_mean_size": 41.6, "mean_absolute_difference_in_changes_between_members_as_percent_of_their_mean_size": 8.0}, "LDA against r²SCAN+rVV10": {"on_each_member's_sign": {"agree": 2, "disagree": 0}, "on_each_pair's_order": {"agree": 1, "disagree": 0}, "mean_difference": -81.7, "mean_absolute_difference_as_percent_of_the_mean_size": 41.6, "mean_absolute_difference_in_changes_between_members_as_percent_of_their_mean_size": 6.7}, "HSE06 against r²SCAN+rVV10": {"on_each_member's_sign": {"agree": 2, "disagree": 0}, "on_each_pair's_order": {"agree": 1, "disagree": 0}, "mean_difference": -5.05, "mean_absolute_difference_as_percent_of_the_mean_size": 2.6, "mean_absolute_difference_in_changes_between_members_as_percent_of_their_mean_size": 1.6}}}, {"quantity": "the energy with sixfold metals and the middle anion centred (AbCaB) over the polar form's, on that form's lattice, in meV per cell", "methods_and_checks": ["Plane-wave PAW DFT in VASP, for free-standing layers with static nuclei, each in its method's own structure. Any values in HSE06 or the RPA are instead single points on the r²SCAN+rVV10 structures. Each layer's type of structure is assumed, and it may never have been made in that form. The cell is hexagonal, with 5 atoms. In the polar form the planes are stacked as AbBcA from the bottom, so that the lower metal is fourfold and the upper one sixfold, and reversal swaps those. The polar shift is the middle anion's height over the metals' mean. A metal counts as sixfold if its second distance to that anion is under 1.38 times its first, unless both metals' are over 1.3 times and they have slid over 0.3 of the lattice constant from the stacking AbCaB. The barrier is the top of the path over the polar form, with that form's lattice held. Polarisations, energies and gaps weren't checked against measurements. r²SCAN+rVV10's polar displacements are 21% off those measured in bulk crystals."], "members": [{"member": "Al₂Se₂Te (Se–Al–Se–Al–Te from the bottom)", "note": "Its two polarities differ, and r²SCAN+rVV10's barrier back is 163 meV. In r²SCAN+rVV10, r²SCAN, PBEsol and LDA its energies are single points with 18×18 k-points, which is finer than in most cases. In PBEsol with spin–orbit coupling a gap is under 0.15 eV, or closed. So small a gap is rough, since the k-mesh and the smearing can move it by a few hundredths of an eV or more. Its own record lists a doubt.", "r²SCAN+rVV10": 477.51, "r²SCAN": 526.75, "PBEsol": 279.87, "LDA": 266.15, "HSE06": 493.48}, {"member": "Al₂Se₃", "note": "In PBEsol and LDA another form lies lower.", "r²SCAN+rVV10": 288.39, "r²SCAN": 333.39, "PBEsol": 119.89, "LDA": 114.41, "HSE06": 295.13}], "agreement": {"margin": 0.5, "all methods": {"on_each_member's_sign": {"agree": 2, "disagree": 0}, "on_each_pair's_order": {"agree": 1, "disagree": 0}}, "r²SCAN against r²SCAN+rVV10": {"on_each_member's_sign": {"agree": 2, "disagree": 0}, "on_each_pair's_order": {"agree": 1, "disagree": 0}, "mean_difference": 47.1, "mean_absolute_difference_as_percent_of_the_mean_size": 12.3, "mean_absolute_difference_in_changes_between_members_as_percent_of_their_mean_size": 2.2}, "PBEsol against r²SCAN+rVV10": {"on_each_member's_sign": {"agree": 2, "disagree": 0}, "on_each_pair's_order": {"agree": 1, "disagree": 0}, "mean_difference": -183.0, "mean_absolute_difference_as_percent_of_the_mean_size": 47.8, "mean_absolute_difference_in_changes_between_members_as_percent_of_their_mean_size": 15.4}, "LDA against r²SCAN+rVV10": {"on_each_member's_sign": {"agree": 2, "disagree": 0}, "on_each_pair's_order": {"agree": 1, "disagree": 0}, "mean_difference": -193.0, "mean_absolute_difference_as_percent_of_the_mean_size": 50.3, "mean_absolute_difference_in_changes_between_members_as_percent_of_their_mean_size": 19.8}, "HSE06 against r²SCAN+rVV10": {"on_each_member's_sign": {"agree": 2, "disagree": 0}, "on_each_pair's_order": {"agree": 1, "disagree": 0}, "mean_difference": 11.4, "mean_absolute_difference_as_percent_of_the_mean_size": 3.0, "mean_absolute_difference_in_changes_between_members_as_percent_of_their_mean_size": 4.9}}}, {"quantity": "the polar shift, in Å", "methods_and_checks": ["Plane-wave PAW DFT in VASP, for free-standing layers with static nuclei, each in its method's own structure. Any values in HSE06 or the RPA are instead single points on the r²SCAN+rVV10 structures. Each layer's type of structure is assumed, and it may never have been made in that form. The cell is hexagonal, with 5 atoms. In the polar form the planes are stacked as AbBcA from the bottom, so that the lower metal is fourfold and the upper one sixfold, and reversal swaps those. The polar shift is the middle anion's height over the metals' mean. A metal counts as sixfold if its second distance to that anion is under 1.38 times its first, unless both metals' are over 1.3 times and they have slid over 0.3 of the lattice constant from the stacking AbCaB. The barrier is the top of the path over the polar form, with that form's lattice held. Polarisations, energies and gaps weren't checked against measurements. r²SCAN+rVV10's polar displacements are 21% off those measured in bulk crystals."], "members": [{"member": "Al₂Se₂Te (Se–Al–Se–Al–Te from the bottom)", "note": "Its two polarities differ, and r²SCAN+rVV10's barrier back is 163 meV. In r²SCAN+rVV10, r²SCAN, PBEsol and LDA its energies are single points with 18×18 k-points, which is finer than in most cases. In PBEsol with spin–orbit coupling a gap is under 0.15 eV, or closed. So small a gap is rough, since the k-mesh and the smearing can move it by a few hundredths of an eV or more. Its own record lists a doubt.", "r²SCAN+rVV10": 0.383, "r²SCAN": 0.382, "PBEsol": 0.405, "LDA": 0.403}, {"member": "Al₂Se₃", "note": "In PBEsol and LDA another form lies lower.", "r²SCAN+rVV10": 0.357, "r²SCAN": 0.356, "PBEsol": 0.376, "LDA": 0.374}], "agreement": {"margin": 0.01, "all methods": {"on_each_member's_sign": {"agree": 2, "disagree": 0}, "on_each_pair's_order": {"agree": 1, "disagree": 0}}, "r²SCAN against r²SCAN+rVV10": {"on_each_member's_sign": {"agree": 2, "disagree": 0}, "on_each_pair's_order": {"agree": 1, "disagree": 0}, "mean_difference": -0.001, "mean_absolute_difference_as_percent_of_the_mean_size": 0.3, "mean_absolute_difference_in_changes_between_members_as_percent_of_their_mean_size": 0.0}, "PBEsol against r²SCAN+rVV10": {"on_each_member's_sign": {"agree": 2, "disagree": 0}, "on_each_pair's_order": {"agree": 1, "disagree": 0}, "mean_difference": 0.0205, "mean_absolute_difference_as_percent_of_the_mean_size": 5.5, "mean_absolute_difference_in_changes_between_members_as_percent_of_their_mean_size": 11.5}, "LDA against r²SCAN+rVV10": {"on_each_member's_sign": {"agree": 2, "disagree": 0}, "on_each_pair's_order": {"agree": 1, "disagree": 0}, "mean_difference": 0.0185, "mean_absolute_difference_as_percent_of_the_mean_size": 5.0, "mean_absolute_difference_in_changes_between_members_as_percent_of_their_mean_size": 11.5}}}, {"quantity": "the gap, in eV", "methods_and_checks": ["Plane-wave PAW DFT in VASP, for free-standing layers with static nuclei, each in its method's own structure. Any values in HSE06 or the RPA are instead single points on the r²SCAN+rVV10 structures. Each layer's type of structure is assumed, and it may never have been made in that form. The cell is hexagonal, with 5 atoms. In the polar form the planes are stacked as AbBcA from the bottom, so that the lower metal is fourfold and the upper one sixfold, and reversal swaps those. The polar shift is the middle anion's height over the metals' mean. A metal counts as sixfold if its second distance to that anion is under 1.38 times its first, unless both metals' are over 1.3 times and they have slid over 0.3 of the lattice constant from the stacking AbCaB. The barrier is the top of the path over the polar form, with that form's lattice held. Polarisations, energies and gaps weren't checked against measurements. r²SCAN+rVV10's polar displacements are 21% off those measured in bulk crystals."], "members": [{"member": "Al₂Se₂Te (Se–Al–Se–Al–Te from the bottom)", "note": "Its two polarities differ, and r²SCAN+rVV10's barrier back is 163 meV. In r²SCAN+rVV10, r²SCAN, PBEsol and LDA its energies are single points with 18×18 k-points, which is finer than in most cases. In PBEsol with spin–orbit coupling a gap is under 0.15 eV, or closed. So small a gap is rough, since the k-mesh and the smearing can move it by a few hundredths of an eV or more. Its own record lists a doubt.", "r²SCAN+rVV10": 0.686, "r²SCAN": 0.711, "PBEsol": 0.227, "PBEsol with spin–orbit coupling": 0.0, "LDA": 0.19, "HSE06": 0.92}, {"member": "Al₂Se₃", "note": "In PBEsol and LDA another form lies lower.", "r²SCAN+rVV10": 2.016, "r²SCAN": 2.057, "PBEsol": 1.553, "PBEsol with spin–orbit coupling": 1.489, "LDA": 1.51, "HSE06": 2.385}], "agreement": {"margin": 0.02, "all methods": {"on_each_member's_sign": {"agree": 1, "disagree": 0, "too_close_to_tell": 1}, "on_each_pair's_order": {"agree": 1, "disagree": 0}}, "r²SCAN against r²SCAN+rVV10": {"on_each_member's_sign": {"agree": 2, "disagree": 0}, "on_each_pair's_order": {"agree": 1, "disagree": 0}, "mean_difference": 0.033, "mean_absolute_difference_as_percent_of_the_mean_size": 2.4, "mean_absolute_difference_in_changes_between_members_as_percent_of_their_mean_size": 1.2}, "PBEsol against r²SCAN+rVV10": {"on_each_member's_sign": {"agree": 2, "disagree": 0}, "on_each_pair's_order": {"agree": 1, "disagree": 0}, "mean_difference": -0.461, "mean_absolute_difference_as_percent_of_the_mean_size": 34.1, "mean_absolute_difference_in_changes_between_members_as_percent_of_their_mean_size": 0.3}, "PBEsol with spin–orbit coupling against r²SCAN+rVV10": {"on_each_member's_sign": {"agree": 1, "disagree": 0, "too_close_to_tell": 1}, "on_each_pair's_order": {"agree": 1, "disagree": 0}, "mean_difference": -0.607, "mean_absolute_difference_as_percent_of_the_mean_size": 44.9, "mean_absolute_difference_in_changes_between_members_as_percent_of_their_mean_size": 12.0}, "LDA against r²SCAN+rVV10": {"on_each_member's_sign": {"agree": 2, "disagree": 0}, "on_each_pair's_order": {"agree": 1, "disagree": 0}, "mean_difference": -0.501, "mean_absolute_difference_as_percent_of_the_mean_size": 37.1, "mean_absolute_difference_in_changes_between_members_as_percent_of_their_mean_size": 0.8}, "HSE06 against r²SCAN+rVV10": {"on_each_member's_sign": {"agree": 2, "disagree": 0}, "on_each_pair's_order": {"agree": 1, "disagree": 0}, "mean_difference": 0.301, "mean_absolute_difference_as_percent_of_the_mean_size": 22.3, "mean_absolute_difference_in_changes_between_members_as_percent_of_their_mean_size": 10.2}}}]}